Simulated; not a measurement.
{"formula": "La2PtCu3Ga4", "space_group": "P-4m2", "property": "Bader charges", "method": {"name": "r²SCAN, with Bader's analysis of the density", "program": "our DFT code", "known_error": "In our tests on over 100 crystals, our DFT code's and VASP's mean charges of an element differed by 0.01 e in the median, and by about 0.3 e at most, in perchlorates, where our DFT code's match a calculation with all the electrons."}, "notes": ["Sites are numbered by element in the order of the structure's list, and are given only where an element's atoms differ by 0.05 e or more.", "A Bader charge is not an oxidation state: in a salt it's usually smaller, and in an alloy it also counts how the atoms share the space.", "Our own script averages the atoms' charges, and gives any maximum of the density on a bond between two like atoms of a non-metal or metalloid to those atoms.", "Electrons between the atoms, as in an electride, count as an atom's unless the density has a maximum there.", "The values leave out spin–orbit coupling."], "values": {"mean_charges_e": {"La": 1.56, "Pt": -1.27, "Cu": -0.5, "Ga": -0.09}, "charges_of_unlike_sites_e": {"Cu1": -0.24, "Cu2": -0.62, "Ga1": -0.18, "Ga2": -0.2, "Ga3": 0.01}, "mean_basin_volumes_Å3": {"La": 21.7, "Pt": 23.9, "Cu": 16.6, "Ga": 17.2}}, "structure": {"cell": {"a": 4.283, "c": 10.14}, "sites": [["La", "2g", 0, 0.5, 0.2517], ["Pt", "1a", 0, 0, 0], ["Cu", "1b", 0.5, 0.5, 0], ["Cu", "2g", 0, 0.5, 0.6268], ["Ga", "1c", 0.5, 0.5, 0.5], ["Ga", "1d", 0, 0, 0.5], ["Ga", "2g", 0, 0.5, 0.8697]], "relaxed_in": "r²SCAN", "starting_structure": "a calculated one from the Alexandria database"}, "ground_state": {"method": "r²SCAN", "program": "our DFT code", "energy_above_hull_meV_per_atom": 33, "magnetic_order": "none"}, "run_times": {"this_property": ["Our DFT code, r²SCAN single point with Bader charges (10 atoms, 486 k-points): 68 s on 4 vCPUs (AMD EPYC)."]}}